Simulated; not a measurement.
{"formula": "CaPd2Ag10", "space_group": "Fmmm", "property": "pair of antisites", "of": {"defect": "Ag and Pd on each other's sites", "charge": 0}, "method": {"name": "r²SCAN supercell, relaxed in a fixed cell", "program": "dft", "known_error": "It wasn't checked against measurement; in our tests larger cells changed it by up to 0.52 eV, and may change it by more where the two atoms aren't neighbours or leave their sites."}, "notes": ["Two nearby atoms of unlike elements, from among Ag, Ca and Pd, were exchanged in a supercell of 52 atoms that repeats every 10.9 Å, and all atoms were relaxed in the fixed cell.", "An element's sites are numbered in the order in which the structure lists them."], "values": {"energy_to_exchange_two_nearby_atoms_eV": -0.08}, "structure": {"cell": {"a": 5.449, "b": 13.143, "c": 13.438}, "sites": [["Ca", "4a", 0, 0, 0], ["Pd", "8e", 0.25, 0.25, 0], ["Ag", "8d", 0.25, 0, 0.25], ["Ag", "16m", 0, 0.1093, 0.3921], ["Ag", "16m", 0, 0.1781, 0.172]], "relaxed_in": "r²SCAN", "starting_structure": "a calculated one from the Alexandria database"}, "ground_state": {"method": "r²SCAN", "program": "dft", "energy_above_hull_meV_per_atom": 56, "magnetic_order": "none"}, "notes_on_the_results": {"notes": ["The cheapest pair that stays exchanged is Ag1–Pd (4.70 Å), whose exchange takes −0.08 eV. Since that is below zero, the crystal is lower with some atoms exchanged than in this order.", "The mean distance to the atoms that were nearest to each site goes from 2.81 to 2.78 Å with Pd on Ag1's site (10 Ag, which end at 2.71 to 2.87 Å) and from 2.77 to 2.79 Å with Ag on Pd's site (2 Pd and 8 Ag, which end at 2.73 to 2.89 Å).", "A learned potential (PET-OMat) gave DFT its first guesses, and found no other low minimum by pushing the atoms around this pair, leaving aside any in which it goes back. Also relaxed: Ag2–Pd (2.72 Å), 0.10 eV higher; Ag3–Pd (2.84 Å), 0.23 eV higher; Ca–Pd (5.24 Å) from a pushed guess, 2.36 eV higher; Ca–Pd (5.24 Å) from its first guess, 2.79 eV higher. Part of that comparison is only on the relaxation's coarser k-points. Ca–Pd (3.56 Å) doesn't count, since on relaxing one of the two atoms goes back to its own site. Ca–Pd (5.24 Å), which is much dearer, fails a check, so its own energy is unsure. One Ag lies 6.1 Å away, about as far as the supercell reaches, yet its bond to one Ag, which is 5.5 Å from the defect, goes from 3.32 to 3.05 Å. So the distortion may be that of the defect and its copies together, and a lone one's may differ. Further pairs were relaxed only with that potential, which puts Ag3–Ca (3.29 Å), Ag2–Ca (3.40 Å) and Ag1–Ca (3.63 Å) higher, though it can misrank them."]}, "run_times": {"this_property": ["The learned potential PET-OMat, relaxations of a supercell with an antisite pair, 2 runs (52 atoms): 40 s (7 defect positions) and 62 s (1 defect position) on 16 vCPUs (AMD EPYC).", "r²SCAN relaxation in a fixed cell, 8 runs (52 atoms, 16 k-points): from 74 s (3 steps) to 3.1 min (12 steps) on 16 vCPUs (Intel Xeon), summing to 16 min.", "r²SCAN single point, 16 runs: from 69 s (52 atoms, 16 k-points, spin-polarised) to 8.7 min (52 atoms, 144 k-points) on 16 vCPUs, summing to 52 min.", "r²SCAN single point (13 atoms, 64 k-points): 47 s on 4 vCPUs (Intel Xeon).", "Together these used 19 vCPU-hours.", "Its runs, timed or not, include those on the perfect crystal."]}}